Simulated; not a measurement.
{"formula": "Ca3AuGa3Sn2", "space_group": "P-62m", "property": "Mössbauer parameters", "of": {"nucleus": "119Sn"}, "method": {"name": "r²SCAN", "program": "dft", "known_error": "In our tests its isomer shifts missed 27 measured ones by 0.12 mm/s on average, and its splittings were typically a quarter off, and too large for tin(II)."}, "notes": ["The parameters are for atoms at rest. Velocities are for the γ ray of 23.87 keV. The splitting has the sign of eQVzz, for the excited level's tabulated quadrupole moment Q of −132 mb (Stone, IAEA, INDC(NDS)-0833, 2021).", "The isomer shift is against CaSnO₃ or SnO₂, from the density at the nucleus by a straight line that is fitted to the measured shifts of 27 sites. How well it ranks similar crystals hasn't been tested.", "Spin–orbit coupling is left out, which can move the gradients at and beside Au and Sn. In our tests it moved some heavy elements' by next to nothing, and Bi's in Bi₂Se₃ by over half."], "structure": {"cell": {"a": 7.323, "c": 4.501}, "sites": [["Ca", "3f", 0.4084, 0, 0], ["Au", "1a", 0, 0, 0], ["Ga", "3g", 0.77, 0, 0.5], ["Sn", "2d", "1/3", "2/3", 0.5]], "relaxed_in": "r²SCAN", "starting_structure": "a calculated one from the Alexandria database"}, "values": {"sites": {"Sn": {"isomer_shift_mm_per_s": 2.01, "quadrupole_splitting_mm_per_s": 2.06, "Vzz_1e21_V_per_m2": -24.8, "asymmetry": 0, "Vzz_axis": "along c"}}}, "ground_state": {"method": "r²SCAN", "program": "dft", "energy_above_hull_meV_per_atom": 64, "magnetic_order": "none"}, "notes_on_the_results": {"notes": ["By Löwdin's projections, Sn's valence shell holds 1.33 s and 3.06 p electrons, of which the p orbital along the axis of Vzz holds 1.26 electrons, and the two across it 0.90 each on average. These counts move charge from anions to cations, so they compare only between sites with like neighbours, and to about 0.03 electron. In our tests such counts followed large changes of a gradient, but not always those of about 10%. In a few test crystals an s electron was worth about +3.6 mm/s of shift, and a p electron −0.4."]}, "run_times": {"this_property": ["r²SCAN single point with electric field gradients (9 atoms, 2,178 k-points): 19 s on 16 vCPUs (AMD EPYC).", "r²SCAN single point with electric field gradients (9 atoms, 1,134 k-points): 45 s on 4 vCPUs (AMD EPYC).", "r²SCAN single point (9 atoms, 539 k-points): 32 s on 4 vCPUs (AMD EPYC).", "Together these used 10 vCPU-minutes."]}}